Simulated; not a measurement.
{"property": "XPS core-level shifts at a defect", "host": "β-Si₃N₄", "formula": "Si3N4", "space_group": "P6_3/m", "defect": "P on a site of Si next to a vacancy of N", "symbol": "P_Si–v_N(+2)", "charge": 2, "series": ["Core-level shifts of P in β-Si₃N₄", "Core-level shifts of the host's atoms around a guest on a site of Si next to a vacancy of N in β-Si₃N₄"], "method": "Every value is calculated by DFT, and not measured, in the plane-wave PAW program VASP 6.6.1. The cell has 168 sites, on a lattice from r²SCAN in our DFT code, with one mean-value k-point, a cutoff of 410 eV and the PAW files N, P_GW and Si_GW. The start is the lowest state of this charge in an earlier search of many sites, shapes and spins, in r²SCAN and HSE06. Its relaxation is in the meta-GGA r²SCAN, as a closed shell. That state's bonds, charges and core levels are used to choose at most three atoms, within 5.5 Å of the defect. On that structure, r²SCAN, the screened hybrid HSE06 and the GGA PBEsol give each one's binding energy as the difference of two total energies (ΔSCF), without and with a whole core hole. Its electron leaves the cell, the valence electrons relax, and the atoms and the other core electrons are held. The hole has no spin, and there is no spin–orbit coupling. Such an energy holds a constant of the PAW file, so only its shift is given, from a reference in the same supercell. Our own code aligns each cell with the perfect one by its far atoms' core levels, and takes out the potential of a charged defect's images, as Kumagai and Oba's point charges (Phys. Rev. B 89, 195205) in the crystal's calculated static permittivity. Bader charges are from critic2, with the smooth valence density summed in the whole density's basins, so they can differ from all-electron ones. The warm-ups start from neutral atoms' density, which in a charged cell draws a harmless warning from VASP's mixer (BRMIX).", "definitions": "A positive shift is to a higher binding energy. It's that between two peaks of one sample, with one Fermi level, in the limit of few defects. A defect that moves the Fermi level also moves all the peaks together, which isn't counted. A charged defect's own potential is counted, with no screening by free carriers or by a nearby defect of the other sign. The initial-state part is from the Kohn–Sham core level in the ground state, and the screening part is the rest, which is negative where the electrons screen the hole better than at the reference. The final state is the one that an SCF with a closed shell reached, and there are no satellites, widths or intensities. Few atoms lie beside a dilute defect, so a shift doesn't show that its peak could be seen. A small v is a vacancy.", "lab_check": "This method missed its lab check, whose mark was a mean miss of 25%. On 36 shifts of a host's atom with one or two known bonds changed, r²SCAN's mean miss was 0.63 eV, or 56% of the measured shifts' mean size (59% in HSE06 and 52% in PBEsol). Of the 34 that were measured at 0.3 eV or more, it gave 33 the right sign and 1 almost no shift, but it gave the smaller shift of Si–H in silicon the wrong sign. All are lines of O, C, Si, Ge or As, so no metal's line was checked, and none was measured at a lone defect in a bulk crystal. They are of the same bond at a surface, at an interface or in a film, where its strain, screening and charge differ. Our shift was too large in 13 of the 14 where our defect was charged (mostly O–H), and too small in 15 of the 22 where it was neutral. On 6 shifts between two forms of a guest, mostly in heavily doped or implanted samples, r²SCAN's mean miss was 2.55 eV (89%), with every sign right. Most of that miss is from two shifts in SiO₂ between forms of opposite charge, which it made about 2.5 times too large.", "known_error": "In our tests in r²SCAN, a cell about twice as large moved 35 shifts at 16 charged defects by a mean 0.02 eV (1.5% of their mean size) and at most 0.08, and 12 shifts at 6 neutral ones by a mean 0.04 eV (6%) and at most 0.15, at a deep defect in silicon. A cutoff of 600 eV with harder PAW files for the light elements moved 20 shifts by a mean 0.01 eV (0.7%). Like atoms' core levels in the perfect cells differ by up to 0.04 eV, and mostly by under 0.01, so a shift of under 0.1 eV means little. Searching 61 defects again, with three times the random moves, found a lower state at 7 of their 183 stable charges (4%).", "notes": ["Any electrons in the empty site are counted in its neighbours' Bader charges, and can be shared out unevenly among like atoms, so only their sum is reliable.", "In our tests on a few gas molecules, the frozen core of this PAW file for P made P 2p shifts about 8% larger than all-electron ΔSCF's in PySCF.", "In our tests on a few gas molecules, the frozen core of this PAW file for Si made Si 2p shifts about 10% larger than all-electron ΔSCF's in PySCF with bonds to F or Cl, and about 20% with bonds to O."], "lines": [{"line": "P 2p", "atom": "P1", "which": "the defect's own P", "neighbours_in_r²SCAN": "3 N at 1.68 to 1.72 Å", "Bader_charge_in_r²SCAN_e": 2.26, "against": "the line of P_Si(+1) in the same crystal", "shift_eV": {"r²SCAN": -1.0, "HSE06": -1.01, "PBEsol": -0.89}, "agreement_between_methods": "The three methods agree on the sign. They span 0.12 eV, or 12% of their mean size.", "parts_in_r²SCAN_eV": {"initial_state": -0.52, "screening": -0.48}, "alignment_and_images_included_in_r²SCAN_eV": 0.36, "reference_sites_in_r²SCAN": [{"neighbours": "4 N at 1.65 to 1.66 Å", "Bader_charge_e": 3.45}]}, {"line": "N 1s", "atom": "N4", "which": "the N whose bonds the defect changes most, or one of several such, which is on or near a site of its own, 1.7 Å from the nearest part of the defect", "neighbours_in_r²SCAN": "1 P at 1.72 Å and 2 Si at 1.77 to 1.80 Å", "Bader_charge_in_r²SCAN_e": -2.19, "against": "the line of N on the same kind of site in the perfect crystal", "shift_eV": {"r²SCAN": 1.43, "HSE06": 1.45, "PBEsol": 1.38}, "shift_from_the_mean_line_of_all_its_sites_eV": {"r²SCAN": 1.53, "HSE06": 1.55, "PBEsol": 1.48}, "agreement_between_methods": "The three methods agree on the sign. They span 0.07 eV, or 5% of their mean size.", "parts_in_r²SCAN_eV": {"initial_state": 1.75, "screening": -0.32}, "alignment_and_images_included_in_r²SCAN_eV": 0.77, "reference_sites_in_r²SCAN": [{"is_this_atom's": true, "share": 0.75, "neighbours": "3 Si at 1.73 to 1.74 Å", "Bader_charge_e": -2.31, "shift_from_the_mean_eV": 0.1}, {"share": 0.25, "neighbours": "3 Si at 1.73 Å", "Bader_charge_e": -2.31, "shift_from_the_mean_eV": -0.3}]}, {"line": "Si 2p", "atom": "Si5", "which": "the Si whose bonds the defect changes most, or one of several such, which is on or near a site of its own, 1.8 Å from the nearest part of the defect", "neighbours_in_r²SCAN": "3 N at 1.70 to 1.73 Å", "Bader_charge_in_r²SCAN_e": 2.69, "against": "the line of Si in the perfect crystal", "note": "With the hole the far atoms feel only part of the charge that they do of a hole in the perfect crystal (72% in r²SCAN, 74% in HSE06 and 69% in PBEsol). So some charge may have fallen towards that hole, or another final state may lie close by, and this shift is less sure.", "shift_eV": {"r²SCAN": 0.93, "HSE06": 1.13, "PBEsol": 0.91}, "agreement_between_methods": "The three methods agree on the sign. They span 0.22 eV, or 22% of their mean size.", "parts_in_r²SCAN_eV": {"initial_state": 1.56, "screening": -0.63}, "alignment_and_images_included_in_r²SCAN_eV": 0.77, "reference_sites_in_r²SCAN": [{"neighbours": "4 N at 1.73 to 1.74 Å", "Bader_charge_e": 3.08}]}], "structure_in_r²SCAN": {"shape": "One P lies on a 4-fold site of Si, with 3 N at 1.68 to 1.72 Å. A 3-fold site of N is empty, 1.66 Å from the P. Of the host's other atoms, these have drawn together: Si–Si from 3.00 to 2.51 Å and Si–N from 3.11 to 1.94 Å. The empty site of N is of kind 1 of 2, which has 3 Si at 1.73 to 1.74 Å in the perfect crystal.", "largest_force_eV_per_Å": 0.02, "triplet_above_the_closed_shell_at_this_structure_and_k_point_eV": 2.65, "nearest_and_most_shifted_atoms": {"columns": "atom, x, y and z (Å from the defect's middle), Bader charge (e), and initial-state shift (eV; N 1s, P 2p and Si 2p) from its own site in the perfect crystal, or for one of the defect's own atoms from its reference", "rows": ["P1 0.009 -0.490 0.669 +2.26 -0.52", "N2 -1.344 -1.482 0.769 -2.22 +1.73", "N3 1.356 -1.490 0.795 -2.21 +1.69", "N4 -0.034 0.446 2.107 -2.19 +1.75", "Si5 0.021 -0.532 -2.114 +2.69 +1.56", "Si6 -0.219 3.109 -0.679 +3.05 +1.37", "N7 -1.397 -1.474 -2.102 -2.29 +1.21", "N8 1.408 -1.511 -2.082 -2.28 +1.26", "N9 -0.016 0.495 -3.508 -2.29 +1.17", "N10 -1.051 2.729 0.755 -2.31 +1.15", "N11 -1.047 2.728 -2.114 -2.31 +1.15", "N12 1.453 2.960 -0.676 -2.31 +1.24", "Si13 0.022 -0.478 3.646 +3.08 +0.96", "Si14 1.176 -3.243 0.788 +3.09 +0.92", "Si15 2.987 -0.812 0.787 +3.09 +0.98", "Si16 -2.207 -2.004 -0.673 +3.09 +0.98", "N17 -0.045 5.037 -0.673 -2.34 +2.36"]}, "references": {"P_Si(+1)": "One P lies on a 4-fold site of Si, with 4 N at 1.65 to 1.66 Å."}, "primitive_cell_Å": ["0.0000 0.0000 -2.9061", "3.8027 -6.5865 0.0000", "-7.6055 0.0000 0.0000"], "supercell_matrix": [[0, 2, 1], [0, 1, -1], [-4, -1, 0]], "nearest_image_Å": 13.2}, "run_times": ["r²SCAN relaxation in VASP, with core levels and a triplet's single point, 2 runs (167 to 168 atoms): 729 to 785 s each on 16 vCPUs (AMD EPYC, Intel Xeon).", "r²SCAN relaxation of the perfect cell in VASP, with core levels and Bader charges (168 atoms): 447 s on 16 vCPUs (AMD EPYC).", "r²SCAN single point in VASP, and its Bader charges in critic2, 3 runs (167 to 168 atoms): 211 to 319 s each on 16 vCPUs (AMD EPYC).", "r²SCAN single points without a core hole and with each, in VASP, from a semilocal warm-up, 4 runs (167 to 168 atoms): 357 to 740 s each on 16 vCPUs (AMD EPYC, Intel Xeon).", "HSE06 single point without a core hole, in VASP, from a semilocal warm-up, 3 runs (167 to 168 atoms): 534 to 689 s each on 16 vCPUs (AMD EPYC, Intel Xeon).", "HSE06 single point with a core hole, in VASP, from a semilocal warm-up, 7 runs (167 to 168 atoms): 680 to 976 s each on 16 vCPUs (AMD EPYC, Intel Xeon).", "PBEsol single points without a core hole and with each, in VASP, from a semilocal warm-up, 4 runs (167 to 168 atoms): 148 to 467 s each on 16 vCPUs (AMD EPYC, Intel Xeon).", "PBEsol single point without a core hole, in VASP, from a semilocal warm-up (168 atoms): 168 s on 16 vCPUs (AMD EPYC)."]}